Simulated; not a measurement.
{"formula": "Rb2Ga3", "space_group": "I4/mmm", "property": "effective masses", "method": {"name": "r²SCAN without spin–orbit coupling or phonons, as the bare bands' conductivity masses, averaged over each edge's carriers at 300 K", "program": "The DFT code and BoltzTraP2 26.3.1", "known_error": "In our tests against HSE06 with spin–orbit coupling, r²SCAN's mean masses were 8% off for the electrons of 12 semiconductors and 13% off for the holes of nine, which were mostly too light."}, "notes": ["A carrier's mass is the harmonic mean over directions.", "The distance to the next band is the least at one k-point, among the states within 0.1 eV of the edge.", "Coordinates of k are in the reciprocal axes of the conventional cell."], "caution": "Some of these results are doubtful; see the notes after them.", "structure": {"cell": {"a": 6.167, "c": 15.518}, "sites": [["Rb", "4d", 0, 0.5, 0.25], ["Rb", "4e", 0, 0, 0.3901], ["Ga", "4e", 0, 0, 0.1311], ["Ga", "8i", 0.2931, 0, 0]], "relaxed_in": "r²SCAN", "starting_structure": "a calculated one, made by putting other elements into a structure from the Materials Project or the Crystallography Open Database and relaxing it with the learned potential PET-OMat"}, "values": {"electron_mass_mₑ": 0.25, "electron_masses_by_direction_mₑ": {"in the ab plane": 0.23, "along c": 0.34}, "electron_density_of_states_mass_mₑ": 0.78, "effective_density_of_conduction_states_at_300_K_per_cm3": 1.7e+19, "conduction_bottom_at": "near k = (0.57, 0.43, 0)", "distance_to_the_next_conduction_band_eV": 0.26, "hole_mass_mₑ": 0.85, "hole_masses_by_direction_mₑ": {"in the ab plane": 0.61, "along c": 4.6}, "hole_density_of_states_mass_mₑ": 1.9, "effective_density_of_valence_states_at_300_K_per_cm3": 6.5e+19, "valence_top_at": "zone-boundary point k = (0.5, 0.5, 0)", "distance_to_the_next_valence_band_eV": 0.48}, "ground_state": {"method": "r²SCAN", "program": "dft", "energy_above_hull_meV_per_atom": 0, "magnetic_order": "none"}, "notes_on_the_results": {"notes": ["HSE06 puts the conduction bottom at Γ, so the electrons' masses may differ from these.", "The remaining notes are on the crystal's structure and ground state.", "In r²SCAN, a gap as narrow as this crystal's is often half the real one, or less."]}, "run_times": {"this_property": ["r²SCAN single point with band energies (10 atoms, 75 k-points, bands at 27 k-points): 7 s on 4 vCPUs (AMD EPYC).", "r²SCAN single point with band energies, 5 runs (10 atoms, 75 k-points): from 13 s (bands at 320 k-points) to 19 s (bands at 251 k-points) on 16 vCPUs, summing to 83 s.", "BoltzTraP2, band interpolation and Boltzmann transport (10 atoms, 4 bands, 619 irreducible k-points): 7 s on 4 vCPUs (AMD EPYC).", "Together these used 23 vCPU-minutes."]}}